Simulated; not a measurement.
{"property": "adsorption energy", "adsorbate": "AsH3", "adsorbate_name": "arsine", "adsorbate_formula": "H3As", "surface": "dried amorphous SiO₂, with strained, exposed Si and 1.4 free OH per nm²", "series": ["Adsorption of the hydrides of Ge, As, Se and Br on dried amorphous SiO₂, with strained, exposed Si and 1.4 free OH per nm², changing the element", "Adsorption of the hydrides of group 15 on dried amorphous SiO₂, with strained, exposed Si and 1.4 free OH per nm², changing the element", "Adsorption of AsH3 on amorphous SiO₂, changing how the surface is ended"], "definition": "The energy of the slab with one adsorbate, less those of the relaxed clean slab and the free adsorbate, so that a negative one means binding. It has no zero-point, thermal or spin–orbit term.", "method": "Plane-wave PAW DFT, with a dipole correction and Gaussian smearing of 0.01 eV, extrapolated to none. r²SCAN+rVV10 relaxed the slabs at a cutoff of 570 eV with the Γ point. rev-vdW-DF2, RPBE-D3, HSE06-D3 and ωB97M-V are self-consistent single points on those structures, at 510 eV (570 for ωB97M-V). D3 is the dftd3 library's, with zero damping for RPBE and Becke–Johnson damping for HSE06. The free adsorbate is in a box, at Γ. The DFT code's cutoffs are the middle of a smooth edge, and its single points have its search for lower electronic states. The slab's runs have no spin, and that with the adsorbate was tested for a magnetic state.", "slab": "The slab was cut from a glass that the learned potential PET-MAD-S 1.6 quenched from the melt, and that r²SCAN+rVV10 relaxed to zero stress. Its lower part is held, and the cut bonds there are capped with H or OH. That potential chose which silanols to condense, and annealed the top, and r²SCAN+rVV10 then chose among several forms. Its cell has 58 O, 29 Si and 8 H, and one adsorbate on one side, which is 0.69 per nm².", "search": "The learned potential PET-MAD with D3 proposed poses from 80 starts and 48 further moves. DFT took a few steps in 10 trials, and went on to relax 4. The search was for the whole molecule, and didn't look for its reactions, whose products may lie much lower. Starts were put in contact, so a barrier may lie between the gas and a structure here.", "known_errors": "Against 14 measured energies of small molecules on hydroxylated silica, r²SCAN+rVV10 failed our check. It missed them by 0.51 eV on average (95% of their mean), mostly binding too strongly, and changes between like cases by 0.30 eV (326%). The other methods' errors in the energies were 83% in rev-vdW-DF2, 78% in RPBE-D3, 101% in HSE06-D3 and 93% in ωB97M-V. All but one of those cases set a powder against the best site of a small patch of glass, which has deep hollows and strained Si. They leave out additions across a Si–O bond, by a rule made after the first results. On quartz, the one crystal, r²SCAN+rVV10's error was 5%. None of those adsorbates had As. In 76 adsorptions of molecules on silicon and, less often, its oxide and nitride, mostly weak ones, the mean differences from our values corrected to CCSD(T) were 8% (0.05 eV) for r²SCAN+rVV10, 10% for rev-vdW-DF2, 12% for ωB97M-V, 15% for RPBE-D3 and 17% for HSE06-D3. In 70 random cases, two searches that were at least as thorough as this one differed by over 0.05 eV in five (by up to 1.2 eV, or about 50%), and in a sixth only one of them found a minimum with the molecule whole. So a lower structure is missed in a few per cent or more. In 25 cases, 1.3 to 2 times the area moved the energy by 0.02 eV on average (1%), and 0.19 at most. In 27 cases on nine crystalline faces, a slab half as thick again moved it by 0.01 eV on average (1%) and 0.08 at most, but on rutile TiO₂(110) the thickness moved it by up to 0.3 eV (12%). ", "notes": ["This is one patch of 1.5 nm² of one glass, whose sites differ from each other and from other patches'. It has strained small rings, and hollows about 5 Å deep. Its two silanols are a vicinal pair, with no hydrogen bond. One top Si is strongly flattened, and may be unusually reactive.", "The energies here count from a higher, metastable form."], "in_r²SCAN+rVV10": {"geometry": {"about": "A bond here is a distance within 0.4 Å of the sum of two covalent radii, or 0.3 Å with H.", "binding": "Its As is bonded to 1 Si of the surface.", "bonds_to_the_surface": {"adsorbate As (which had bonds to 3 H) to surface Si (which had bonds to 4 O)": {"ang": [2.51], "bond_index_ICOBI": [0.51]}}, "height_of_its_lowest_As_over_the_outermost_O_ang": 0.9, "its_most_changed_bonds_free_and_adsorbed_ang": {"As–H": [[1.516, 1.496], [1.516, 1.499], [1.516, 1.501]]}, "angles_free_and_adsorbed_deg": {"at its bonded As": [[91.4, 91.4, 91.5], [98.6, 99.5, 100.2]]}, "largest_move_in_the_slab_but_for_H_ang": {"O": 0.29}, "shortest_distance_to_its_periodic_images_ang": 9.94}, "parts_of_the_energy_eV": {"straining_the_slab": 0.62, "straining_the_adsorbate": 0.12, "joining_the_two_in_those_shapes": -1.13}, "rVV10's_term_within_the_whole_eV": -0.15, "bader_charges_e": {"net_on_the_adsorbate's_atoms": 0.12, "at_its_closest_bonds_before_and_after": {"adsorbate As (which had bonds to 3 H)": [0.75, 0.7], "surface Si (which had bonds to 4 O)": [3.31, 3.25]}}, "dipole_of_the_free_adsorbate_debye": 0.24, "shift_of_the_vacuum_level_on_adsorption_eV": -0.71, "vibrations": {"about": "Harmonic and unscaled. The slab is fixed but for atoms bonded to the adsorbate (unless 6.5 or more times as heavy as their partner), so some modes are partly the slab's. The zero-point change is with all of it fixed. The adsorbed list has only modes with over 12% of their kinetic energy on the adsorbate, so it may lack the As–Si stretching against the surface, in which mostly the slab's lighter atom moves. Modes against the surface are rough, and those under 100 cm⁻¹ aren't listed.", "free_per_cm": [2204, 2204, 2187, 1021, 1020, 929], "adsorbed_per_cm": [2302, 2286, 2257, 1005, 1003, 894, 411, 384, 327, 126], "change_of_zero_point_energy_on_adsorption_eV": 0.07}, "other_relaxed_structures": [{"binding": "No atom of it is within bonding distance of the surface, and it has no ordinary hydrogen bond.", "energy_from_the_same_zero_eV": -0.32}], "structure": {"about": "In Å, from the slab's nearest atom, with z along the outward normal.", "cell_ang": [[12.048, 0.0, 0.0], [-0.184, 12.041, 0.0], [0.0, 0.0, 27.0]], "adsorbate": ["As 1.03 -0.42 2.25", "H 0.67 0.29 3.52", "H 0.95 -1.84 2.71", "H 2.52 -0.26 2.28"], "nearest_atoms_of_the_slab": ["Si 0.00 0.00 0.00", "O 1.00 -1.36 -0.39", "O -0.67 1.43 0.67", "O -1.50 -0.84 0.12", "O 0.99 0.99 -0.93", "O 2.90 -4.73 0.99", "Si 2.16 -1.83 -1.45", "O 3.18 -0.64 -1.88", "O 3.12 -3.02 -0.88", "H 2.32 3.92 1.57"]}}, "orbital_levels_from_the_vacuum_eV": {"about": "A thin slab's edges differ from a thick crystal's, and may be those of either face. An empty level within 1.2 eV of the vacuum is left out.", "r²SCAN+rVV10": {"clean_slab_over_the_whole_zone": {"highest_filled": -8.0, "lowest_empty": -2.19}, "free_adsorbate": {"highest_filled": -7.06}, "with_the_adsorbate_on_the_mesh": {"highest_filled": -7.02, "lowest_empty": -1.6, "shares_of_those_on_the_adsorbate": [0.01, 0.2]}}, "HSE06": {"clean_slab_over_the_whole_zone": {"highest_filled": -8.93, "lowest_empty": -2.01}, "free_adsorbate": {"highest_filled": -7.54}, "with_the_adsorbate_on_the_mesh": {"highest_filled": -7.91, "lowest_empty": -1.52, "shares_of_those_on_the_adsorbate": [0.02, 0.34]}}}, "runs_below": "They are those on the slab with its adsorbate, and any that ran out of memory. The references' had like inputs, and are left out with their warnings. The first steps were stopped after six on purpose, which the DFT code can call a failure.", "run_times": ["search for poses with the learned potential PET-MAD-S 1.6.0 and D3 (99 atoms): 777 s on 16 vCPUs (Intel Xeon).", "r²SCAN+rVV10 first steps from several poses in the DFT code, 3 runs (99 atoms): 218 to 717 s each on 8 vCPUs (AMD EPYC, Intel Xeon).", "r²SCAN+rVV10 relaxation, 4 runs (99 atoms): 23 to 116 s each on 8 vCPUs (AMD EPYC).", "r²SCAN+rVV10 forces at displaced structures, for vibrations, in the DFT code (99 atoms): 1,351 s on 8 vCPUs (Intel Xeon).", "r²SCAN+rVV10 single point, 2 runs (99 atoms): 129 to 132 s each on 8 vCPUs (AMD EPYC, Intel Xeon).", "rev-vdW-DF2 and RPBE single points (99 atoms): 37 s on 8 vCPUs (AMD EPYC).", "HSE06 single point (99 atoms): 174 s on 8 vCPUs (AMD EPYC).", "ωB97M-V single point (99 atoms): 575 s on 8 vCPUs (AMD EPYC)."]}